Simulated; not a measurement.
{"step": "SiCl2CH3* → SiClCH3* + Cl*", "face": "Ni(111)", "about": "Part of a network of reactions for the thermal atomic layer deposition of Ni on itself. The slab was cut from the crystal at rev-vdW-DF2's lattice (a = 3.497 Å), and is 6.1 Å thick, with its lowest 50% of atoms held. It's a magnet in rev-vdW-DF2, with up to 0.7 μB on an atom, and the learned potentials that proposed its structures take no spin. In rev-vdW-DF2's tests of this slab with Cl, CO and an adatom, a finer k-mesh than the energies' moved an energy of adsorption by up to 0.01 eV (0.8%), a wider cell (where the site was the same) by 0.007 eV (0.4%), and more held layers by 0.01 eV (0.6%), where the percentages are of those energies' mean size. r²SCAN+rVV10 makes the clean slab a stronger magnet than rev-vdW-DF2 does (0.81 μB an atom against 0.65), and can stand apart on it: counted from CH₄ and H₂, it puts a C atom 0.48 eV higher, against at most 0.13 on the pure metals without spin.", "method": "Plane-wave PAW DFT in our DFT code. rev-vdW-DF2 made the structures and vibrations, from starts that learned potentials proposed, and r²SCAN+rVV10, optB88-vdW and RPBE are single points on those structures. optB88-vdW is close kin to rev-vdW-DF2, so their agreement shows little, and RPBE has no dispersion, so it binds large fragments too weakly. A star marks what is adsorbed. Each fragment is alone in its cell on a clean face, where a film that grows is crowded and rough. Energies are electronic, with no zero-point energy unless they say so. The slab is Ni64, with its lowest 32 atoms held, in a cell of 0.85 nm² by 22.5 Å, with a dipole correction. Its k-mesh is 2×2 shifted for structures and 3×3 shifted for energies, which are extrapolated from a Gaussian smearing of 0.2 eV. Each energy had a search for lower electronic states. rev-vdW-DF2's also tested for a magnet, and the other methods have spin only where it found one. Wavenumbers are with the slab held still, so by the reduced mass the stretch of a bond to one of its atoms is too low, by up to about half where that atom is much the lighter. Reactants and products are each at their lowest found, and apart, from runs that aren't among those timed here. Atoms count as bonded within 1.22 times the sum of their covalent radii plus 0.1 Å, and hollows of different stacking aren't told apart.", "search": "The learned potential PET-MAD began 18 scans and 40 guesses with the bonds half made, and refined the lowest, which it also tried at 24 other places. Another learned potential climbed from 32 copies of the lowest tops. DFT tried 3 of the lowest paths, and a lower one may exist. Moves between sites and conformers are taken to be faster than the step. One calculator jumped between all these structures, which is the likely cause of any warning on its trajectory's energy.", "known_errors": ["Against 15 barriers of small molecules on Ru, Rh, Ir and NiAl, derived from measurements (three are those of functionals that match molecular beams, one of them RPBE), the mean absolute error was 0.41 eV (46% of the mean size) in rev-vdW-DF2, 0.50 (55%) in r²SCAN+rVV10, 0.35 (39%) in optB88-vdW and 0.16 (18%) in RPBE. On average rev-vdW-DF2 put the 7 from the gas 0.56 eV (77%) too low, the 5 splittings on the surface 0.29 eV (31%) too low and the 3 recombinations 0.28 eV (22%) too high. In rev-vdW-DF2, 29 differences between them of over 0.2 eV (0.87 on average) were 58% off, and 86% had the right sign. So rev-vdW-DF2 missed our pass mark (0.2 eV and 25%, with differences under 50% off and 85% right in sign). RPBE met it. Trends between faces are barely tested. No measured case had a halogen, a precursor or a large ligand, or was on Mo or a silicide.", "A random 162 steps were searched again on PET-MAD alone, about three times as hard and from another seed. In rev-vdW-DF2 its top was over 0.1 eV lower (about 14% of a typical barrier) in 24, and that much higher in 11. Only 10 of the lower ones were converged saddles that lead to the products, and those were at most 0.5 eV lower.", "As a test of the program alone, VASP made r²SCAN+rVV10 single points on the same structures for 1099 steps of smaller fragments without spin. Its barriers differed from our DFT code's by a mean 0.004 eV (0.6% of their mean size), and by at most 0.03."], "outcome": "The top is a saddle that was converged on DFT's forces, with a negative curvature along its mode. DFT relaxations from its two sides gave the structures before and after it. Those could stop at 0.05 eV/Å, so either may be a shelf and no true minimum.", "top_above_the_reactants_eV": {"rev-vdW-DF2": 0.01, "r²SCAN+rVV10": 0.12, "optB88-vdW": 0.02, "RPBE": 0.11, "range": "0.11 eV, of values near zero (0.11 eV without RPBE)"}, "reaction_energy_eV": {"rev-vdW-DF2": -0.56, "r²SCAN+rVV10": -0.63, "optB88-vdW": -0.52, "RPBE": -0.45, "range": "0.18 eV, 33% of their mean size (0.11 eV without RPBE)", "signs": "agree"}, "rates": {"about": "By transition-state theory, at kT/h over the highest in free energy of the top and the two sides, with no tunnelling, diffusion or count of equivalent paths. Where two fragments meet, a constant is per site, and is to be multiplied by both coverages. The adsorbate's atoms vibrate harmonically on a rigid slab, with imaginary modes and those under 50 cm⁻¹ raised to that, which understates the entropy of what is loosely bound.", "°C": [200, 300, 400], "forward": {"rev-vdW-DF2_zero_point_change_to_the_top_eV": -0.02, "rev-vdW-DF2_prefactor_over_the_top_at_300_°C_per_s": "3.1e+12", "log10_rate_constant_per_s": {"rev-vdW-DF2": [12.6, 12.6, 12.6], "r²SCAN+rVV10": [11.4, 11.6, 11.8], "optB88-vdW": [12.5, 12.5, 12.6], "RPBE": [11.6, 11.8, 11.9], "range": [1.2, 1.0, 0.8], "range_without_RPBE": [1.2, 1.0, 0.8]}}, "backward": {"rev-vdW-DF2_zero_point_change_to_the_top_eV": -0.01, "rev-vdW-DF2_prefactor_over_the_top_at_300_°C_per_s": "3.7e+12", "log10_rate_constant_per_s": {"rev-vdW-DF2": [6.7, 7.7, 8.4], "r²SCAN+rVV10": [4.7, 6.1, 7.1], "optB88-vdW": [7.0, 8.0, 8.7], "RPBE": [6.7, 7.8, 8.5], "range": [2.3, 1.9, 1.6], "range_without_RPBE": [2.3, 1.9, 1.6]}}}, "in_rev-vdW-DF2": {"apart": {"SiCl2CH3*": "Si to 3 Ni; Cl to 1 Ni (×2)", "SiClCH3*": "Si to 4 Ni; Cl to 1 Ni", "Cl*": "Cl to 3 Ni"}, "along_the_path": {"before": {"eV_against_the_top_on_the_structures_mesh": -0.01, "parting_Si5–Cl6_Å": 2.31, "bonded": "Si to 3 Ni; Cl to 1 Ni (×2)"}, "top": {"eV_against_the_top_on_the_structures_mesh": 0.0, "parting_Si5–Cl6_Å": 2.44, "bonded": "Si to 3 Ni; Cl to 1 Ni (×2)"}, "after": {"eV_against_the_top_on_the_structures_mesh": -0.52, "parting_Si5–Cl6_Å": 4.08, "bonded": "Si to 4 Ni; Cl to 3 Ni; Cl to 1 Ni"}}, "at_the_top": {"bonds_to_the_slab_Å": {"Si5–Ni(s)": [2.27, 2.33, 2.37], "Cl6–Ni(s)": [2.33], "Cl7–Ni(s)": [2.37]}, "own_bonds_Å": {"C1–H2": 1.1, "C1–H3": 1.1, "C1–H4": 1.1, "C1–Si5": 1.87, "Si5–Cl6": 2.44, "Si5–Cl7": 2.28}, "bader_charge_e": -0.09, "bader_charges_e": {"C1": -0.71, "H2": 0.04, "H3": 0.04, "H4": 0.04, "Si5": 1.66, "Cl6": -0.55, "Cl7": -0.61}, "work_function_eV": {"clean": 5.33, "with_it": 4.88}, "d_band_centre_of_the_bonded_atoms_when_clean_eV": -1.46, "moment_of_the_cell_μB": {"clean": 41.45, "with_it": 40.53}, "largest_move_of_a_slab_atom_Å": 0.14, "wavenumbers_cm-1": "41i 54 63 98 103 112 151 162 185 218 266 295 688 757 768 1218 1386 1393 2944 3027 3040", "structure_Å": "C1 0.00 0.00 3.42; H2 0.57 -0.37 4.28; H3 0.06 1.10 3.37; H4 -1.05 -0.30 3.51; Si5 0.66 -0.71 1.81; Cl6 2.98 -0.11 2.23; Cl7 0.87 -2.89 2.44; Ni(s) 0.65 0.85 0.02; Ni(s) 1.92 -1.30 -0.05; Ni(s) -0.59 -1.28 0.00; Ni(s) 3.16 0.84 0.11; Ni(s) 0.68 -3.44 0.14"}}, "run_times": ["a search for a fragment's poses with the learned potential PET-MAD (71 atoms): 478 s on 16 vCPUs (Intel Xeon).", "a search for a step's saddles with the learned potential PET-MAD (71 atoms): 1,011 s on 16 vCPUs (Intel Xeon).", "rev-vdW-DF2 search for a saddle and its ends in our DFT code, with the learned potential PET-MAD choosing the steps, 2 runs (71 atoms): 523 to 1,078 s each on 16 vCPUs (AMD EPYC, Intel Xeon).", "rev-vdW-DF2 relaxation of a slab in our DFT code (64 atoms): 78 s on 16 vCPUs (AMD EPYC).", "rev-vdW-DF2 single point on a slab in our DFT code, with a search for lower electronic states, 3 runs (64 to 71 atoms): 145 to 185 s each on 16 vCPUs (AMD EPYC, Intel Xeon).", "r²SCAN+rVV10 single point on a slab in our DFT code, with a search for lower electronic states, 2 runs (64 to 71 atoms): 550 to 1,173 s each on 16 vCPUs (Intel Xeon).", "optB88-vdW single point on a slab in our DFT code, with a search for lower electronic states, 2 runs (64 to 71 atoms): 158 to 169 s each on 16 vCPUs (AMD EPYC).", "RPBE single point on a slab in our DFT code, with a search for lower electronic states, 2 runs (64 to 71 atoms): 229 to 316 s each on 16 vCPUs (AMD EPYC, Intel Xeon).", "searches for saddles and their ends with a learned potential, and not DFT (71 atoms): 17 s on one shared H100.", "rev-vdW-DF2 force constants of an adsorbate by finite differences in our DFT code, 2 runs (71 atoms): 461 to 825 s each on 16 vCPUs (Intel Xeon)."]}